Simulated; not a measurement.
{"material": "amorphous La₀.₉Zr₀.₁O₁.₅₅ on InGaAs₂", "family": "amorphous insulators on silicon, germanium and other cubic channels", "design": {"channel": "InGaAs2", "host": "La", "guest": "Zr", "share": 0.1, "nitrogen": 0}, "what": "one cell of amorphous La₀.₉Zr₀.₁O₁.₅₅", "formula": "La32Zr4O56", "method": "Quenched from the melt with the learned potential PET-MAD, which also gave the vibrations, and relaxed with its cell in r²SCAN (our DFT code). The gap with vibrations is from one snapshot, so its difference from the gap at rest is noisy. A gap is at Γ. It passes over one filled level for every 20 anions, and up to as many empty ones that are spread over fewer than ten atoms. The optical permittivity is from r²SCAN in VASP.", "check_against_measurements": {"summary": "This method failed its check, against internal photoemission from one group on 12 channels and photoemission from seven groups on silicon. Between channels, a change in the insulator's conduction edge over the channel's valence edge was 0.68 eV off (root mean square), where 0.5 was allowed and predicting no change gives 0.70. A change of insulator was 0.69 eV off for electrons, against 0.64, and 0.87 for holes, against 0.92. Without silica, both were about twice as far off as predicting no change. Against internal photoemission, the conduction edges of insulators other than silica lay 0.5 eV too low on silicon, on average, and 0.5 eV too high on germanium. Barriers for holes were 0.7 eV too high on average, and Al₂O₃'s and HfO₂'s on silicon 0.9 to 2.3 eV too high. Nine of the alloy channels weren't compared, SiGe among them. The channel's gap, which the barrier for electrons subtracts, is unchecked, as are the density, the permittivity and the bonds.", "properties": {}}, "caveats": ["By our own rule, a cell is partly crystallised if its cations' strongest Bragg peak is over half a perfect crystal's. Glassy ones have 0.15 to 0.4 of it, and some lie between.", "The hybrid's gaps of these glasses can miss those of real films by about 2 eV either way. Silica's is 9.9 eV against a measured 8.9 (Afanas'ev and Stesmans, 2000)."], "quench_ps": 13.8, "partly_crystallised": false, "density_g_cm3": 6.049, "optical_permittivity_zz": 4.198, "gap_ev": {"r2scan": 4.115, "hse06": 5.117, "dielectric_dependent_pbe0": 5.762, "dielectric_dependent_pbe0_with_vibrations": 5.04}, "cations": {"La": {"anions_around": 6.75, "median_bond_angstrom": 2.489}, "Zr": {"anions_around": 6.0, "median_bond_angstrom": 2.099}}, "largest_force_left_ev_angstrom": 0.031, "structure_from_learned_potential": {"lattice_angstrom": [[11.735, 0.0, 0.0], [0.0, 11.735, 0.0], [0.0, 0.0, 11.735]], "sites_fractional": [["La", 0.7663, 0.0767, 0.0088], ["La", 0.7058, 0.3976, 0.9234], ["O", 0.0123, 0.6203, 0.481], ["O", 0.3997, 0.25, 0.3027], ["La", 0.3087, 0.8767, 0.6832], ["O", 0.0796, 0.4181, 0.1342], ["La", 0.2961, 0.6892, 0.3297], ["O", 0.9468, 0.883, 0.06], ["La", 0.9904, 0.3792, 0.7448], ["La", 0.0257, 0.0586, 0.2079], ["O", 0.4902, 0.7779, 0.0513], ["O", 0.6398, 0.1271, 0.6046], ["La", 0.9245, 0.6468, 0.8894], ["Zr", 0.0402, 0.9178, 0.9088], ["O", 0.8474, 0.3669, 0.6024], ["O", 0.3717, 0.6016, 0.5225], ["O", 0.252, 0.6976, 0.1145], ["La", 0.2405, 0.5778, 0.9117], ["O", 0.5789, 0.7531, 0.6852], ["O", 0.9309, 0.8608, 0.7931], ["Zr", 0.0961, 0.7726, 0.1179], ["O", 0.4465, 0.9185, 0.8381], ["O", 0.6516, 0.1145, 0.1775], ["O", 0.3237, 0.4358, 0.7611], ["O", 0.3128, 0.688, 0.7694], ["O", 0.8853, 0.1825, 0.1363], ["O", 0.0226, 0.1843, 0.6444], ["O", 0.099, 0.7628, 0.2937], ["Zr", 0.4306, 0.3578, 0.8774], ["O", 0.5666, 0.2392, 0.931], ["La", 0.4966, 0.2191, 0.124], ["La", 0.9903, 0.2968, 0.0093], ["La", 0.8784, 0.0907, 0.7323], ["La", 0.5439, 0.9234, 0.2016], ["La", 0.5752, 0.7227, 0.4282], ["La", 0.5509, 0.5923, 0.1143], ["O", 0.6443, 0.3934, 0.119], ["O", 0.1273, 0.2803, 0.8563], ["O", 0.1254, 0.3945, 0.5873], ["La", 0.7684, 0.8125, 0.6682], ["O", 0.6943, 0.904, 0.0641], ["La", 0.1812, 0.5872, 0.6053], ["La", 0.8105, 0.7751, 0.1601], ["O", 0.1975, 0.9581, 0.8362], ["O", 0.6233, 0.9641, 0.3963], ["O", 0.7798, 0.7469, 0.4805], ["O", 0.6141, 0.2944, 0.4039], ["O", 0.0866, 0.5553, 0.7858], ["O", 0.8964, 0.4563, 0.9153], ["La", 0.0327, 0.538, 0.2775], ["La", 0.9951, 0.2724, 0.47], ["O", 0.2212, 0.4871, 0.3363], ["O", 0.6105, 0.5247, 0.5225], ["O", 0.8149, 0.2403, 0.8591], ["O", 0.4484, 0.5214, 0.9474], ["O", 0.1095, 0.1816, 0.3385], ["O", 0.8424, 0.1601, 0.3932], ["O", 0.7225, 0.659, 0.9914], ["O", 0.8371, 0.6321, 0.7064], ["La", 0.8259, 0.5516, 0.5191], ["O", 0.7032, 0.9825, 0.8266], ["O", 0.642, 0.7364, 0.2462], ["La", 0.6531, 0.3239, 0.5988], ["La", 0.6131, 0.8109, 0.9022], ["Zr", 0.786, 0.005, 0.4202], ["O", 0.8897, 0.9222, 0.3144], ["O", 0.3675, 0.205, 0.8096], ["O", 0.343, 0.309, 0.0251], ["O", 0.1057, 0.7461, 0.94], ["O", 0.1787, 0.7915, 0.5537], ["La", 0.2582, 0.2607, 0.6571], ["O", 0.9679, 0.6533, 0.1198], ["La", 0.5304, 0.0858, 0.7711], ["O", 0.4258, 0.8304, 0.344], ["La", 0.754, 0.2932, 0.2657], ["O", 0.889, 0.4228, 0.3548], ["O", 0.1559, 0.938, 0.0792], ["O", 0.574, 0.4109, 0.7698], ["O", 0.131, 0.1842, 0.0998], ["La", 0.2229, 0.3101, 0.2247], ["La", 0.2349, 0.1391, 0.9459], ["La", 0.3284, 0.8702, 0.9935], ["La", 0.0072, 0.8137, 0.4656], ["O", 0.4669, 0.584, 0.2912], ["La", 0.445, 0.4272, 0.4101], ["O", 0.9753, 0.0754, 0.9144], ["O", 0.3897, 0.0464, 0.6134], ["O", 0.4292, 0.2938, 0.5612], ["O", 0.4089, 0.034, 0.0797], ["La", 0.4888, 0.1216, 0.4589], ["O", 0.8669, 0.9608, 0.5631], ["La", 0.4804, 0.5805, 0.6924]]}, "structure_after_r2scan": {"lattice_angstrom": [[12.154, 0.025, 0.081], [0.025, 10.789, -0.242], [0.081, -0.242, 11.951]], "sites_fractional": [["La", 0.7381, 0.1065, 0.0107], ["La", 0.7195, 0.4272, 0.9135], ["O", 0.9945, 0.6454, 0.4869], ["O", 0.3741, 0.2269, 0.3196], ["La", 0.3348, 0.8398, 0.6565], ["O", 0.9906, 0.332, 0.3282], ["La", 0.2877, 0.7098, 0.3179], ["O", 0.9596, 0.8414, 0.0517], ["La", 0.9962, 0.3729, 0.7412], ["La", 0.0092, 0.0421, 0.1811], ["O", 0.4966, 0.776, 0.0464], ["O", 0.6288, 0.0785, 0.5925], ["La", 0.9223, 0.6795, 0.868], ["Zr", 0.0804, 0.9234, 0.9142], ["O", 0.8533, 0.3751, 0.5967], ["O", 0.3663, 0.5951, 0.5423], ["O", 0.2635, 0.6849, 0.1051], ["La", 0.2261, 0.5445, 0.8846], ["O", 0.5262, 0.7874, 0.6089], ["O", 0.9691, 0.8785, 0.795], ["Zr", 0.1031, 0.7377, 0.1042], ["O", 0.4842, 0.8992, 0.8316], ["O", 0.6313, 0.1303, 0.1725], ["O", 0.3527, 0.4342, 0.763], ["O", 0.3347, 0.6979, 0.7997], ["O", 0.8732, 0.1957, 0.1319], ["O", 0.0406, 0.1722, 0.675], ["O", 0.0907, 0.767, 0.2756], ["Zr", 0.4643, 0.3617, 0.8744], ["O", 0.579, 0.2329, 0.938], ["La", 0.4834, 0.2442, 0.1423], ["La", 0.9889, 0.3217, 0.0243], ["La", 0.9002, 0.0701, 0.7597], ["La", 0.5453, 0.9286, 0.1854], ["La", 0.5653, 0.7262, 0.411], ["La", 0.5223, 0.577, 0.1132], ["O", 0.6543, 0.4082, 0.109], ["O", 0.1372, 0.337, 0.8929], ["O", 0.1613, 0.3377, 0.5356], ["La", 0.6976, 0.8679, 0.6518], ["O", 0.7062, 0.8996, 0.0652], ["La", 0.1733, 0.5633, 0.5572], ["La", 0.8088, 0.744, 0.1622], ["O", 0.2244, 0.9723, 0.8451], ["O", 0.6183, 0.9598, 0.3715], ["O", 0.7508, 0.792, 0.4782], ["O", 0.5963, 0.3063, 0.3768], ["O", 0.0917, 0.554, 0.7393], ["O", 0.9117, 0.4721, 0.8931], ["La", 0.0068, 0.5403, 0.3055], ["La", 0.971, 0.211, 0.4883], ["O", 0.2003, 0.5043, 0.3539], ["O", 0.6107, 0.5244, 0.5295], ["O", 0.843, 0.2403, 0.88], ["O", 0.541, 0.5411, 0.905], ["O", 0.0802, 0.0744, 0.3683], ["O", 0.7938, 0.1736, 0.4121], ["O", 0.7605, 0.6468, 0.9905], ["O", 0.7612, 0.6879, 0.7352], ["La", 0.8101, 0.583, 0.5305], ["O", 0.7141, 0.9877, 0.8282], ["O", 0.6318, 0.7258, 0.2255], ["La", 0.6617, 0.2963, 0.5665], ["La", 0.6367, 0.7864, 0.9115], ["Zr", 0.7733, 0.9885, 0.4156], ["O", 0.876, 0.9223, 0.2976], ["O", 0.3741, 0.2024, 0.8326], ["O", 0.3869, 0.3873, 0.024], ["O", 0.1187, 0.7297, 0.9264], ["O", 0.1995, 0.7886, 0.5114], ["La", 0.2761, 0.2358, 0.6648], ["O", 0.0099, 0.5808, 0.1106], ["La", 0.5304, 0.0854, 0.7755], ["O", 0.4178, 0.8623, 0.3483], ["La", 0.7555, 0.3231, 0.2679], ["O", 0.8157, 0.5325, 0.3347], ["O", 0.1622, 0.9305, 0.0729], ["O", 0.5951, 0.3664, 0.748], ["O", 0.1327, 0.2249, 0.1366], ["La", 0.1861, 0.2763, 0.3215], ["La", 0.2419, 0.1612, 0.9783], ["La", 0.3403, 0.848, 0.9668], ["La", 0.0348, 0.863, 0.4536], ["O", 0.4475, 0.5804, 0.2937], ["La", 0.4368, 0.4203, 0.4218], ["O", 0.0238, 0.0942, 0.9506], ["O", 0.3686, 0.0433, 0.6157], ["O", 0.4412, 0.2765, 0.5635], ["O", 0.4003, 0.061, 0.0686], ["La", 0.4679, 0.0817, 0.4524], ["O", 0.8799, 0.9959, 0.5535], ["La", 0.4949, 0.5745, 0.6899]]}, "run_times": ["r²SCAN and HSE06 on the channel's crystal in our DFT code (8 atoms): 279 s on 16 vCPUs (AMD EPYC).", "melt, quench and vibrations of the glass with PET-MAD, 6 runs (92 atoms): 1,346 to 2,226 s each on 4 vCPUs (AMD EPYC).", "r²SCAN relaxation of the glass in our DFT code, 6 runs (92 atoms): 296 to 988 s each on 16 vCPUs (AMD EPYC, Intel Xeon).", "levels of the glass in our DFT code, once with HSE06 and twice with dielectric-dependent PBE0, 6 runs (92 atoms): 270 to 587 s each on 16 vCPUs (AMD EPYC, Intel Xeon).", "melt and quench of the insulator on the channel with PET-MAD, 10 runs (225 atoms): 400 to 826 s each on 16 vCPUs (AMD EPYC, Intel Xeon).", "r²SCAN relaxation of the stack in our DFT code, 10 runs (225 atoms): 373 to 1,579 s each on 16 vCPUs (Intel Xeon)."]}